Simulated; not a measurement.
{"formula": "ScZrAu6", "space_group": "Pmm2", "property": "Bader charges", "method": {"name": "r²SCAN, with Bader's analysis of the density", "program": "our DFT code", "known_error": "In our tests on over 100 crystals, our DFT code's and VASP's mean charges of an element differed by 0.01 e in the median, and by about 0.3 e at most, in perchlorates, where our DFT code's match a calculation with all the electrons."}, "notes": ["A Bader charge is not an oxidation state: in a salt it's usually smaller, and in an alloy it also counts how the atoms share the space.", "Our own script averages the atoms' charges, and gives any maximum of the density on a bond between two like atoms of a non-metal or metalloid to those atoms.", "Electrons between the atoms, as in an electride, count as an atom's unless the density has a maximum there.", "The values leave out spin–orbit coupling."], "structure": {"cell": {"a": 4.855, "b": 6.009, "c": 4.965}, "sites": [["Sc", "1a", 0, 0, 0], ["Zr", "1d", 0.5, 0.5, 0.312], ["Au", "1b", 0, 0.5, 0.999], ["Au", "1c", 0.5, 0, 0.3129], ["Au", "2g", 0, 0.2519, 0.4935], ["Au", "2h", 0.5, 0.247, 0.8174]], "relaxed_in": "r²SCAN", "starting_structure": "a calculated one from the Open Quantum Materials Database"}, "values": {"mean_charges_e": {"Sc": 1.73, "Zr": 1.88, "Au": -0.6}, "mean_basin_volumes_Å3": {"Sc": 10.3, "Zr": 12.9, "Au": 20.3}}, "ground_state": {"method": "r²SCAN", "program": "our DFT code", "energy_above_hull_meV_per_atom": 2, "magnetic_order": "none"}, "run_times": {"this_property": ["Our DFT code, r²SCAN single point with Bader charges (8 atoms, 588 k-points): 52 s on 4 vCPUs (AMD EPYC)."]}}